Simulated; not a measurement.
{"formula": "Zr2Ir2In", "space_group": "P4/mbm", "property": "Mössbauer parameters", "of": {"nucleus": "193Ir"}, "method": {"name": "r²SCAN", "program": "dft", "known_error": "These runs use's own PAW data, which differ from the ground state's."}, "notes": ["Spin–orbit coupling is left out, which can move the gradients at and beside Ir and In. In our tests it moved some heavy elements' by next to nothing, and Bi's in Bi₂Se₃ by over half."], "structure": {"cell": {"a": 7.703, "c": 3.196}, "sites": [["Zr", "4g", 0.1638, 0.6638, 0], ["Ir", "4h", 0.3672, 0.8672, 0.5], ["In", "2b", 0, 0, 0.5]], "relaxed_in": "r²SCAN", "starting_structure": "a calculated one from the Open Quantum Materials Database"}, "values": {"sites": {"Ir": {"isomer_shift_mm_per_s": 1.5, "quadrupole_splitting_mm_per_s": 2.08, "Vzz_1e21_V_per_m2": 12.5, "asymmetry": 0.72, "Vzz_axis": "along c"}}}, "ground_state": {"method": "r²SCAN", "program": "dft", "energy_above_hull_meV_per_atom": 13, "magnetic_order": "none"}, "notes_on_the_results": {"notes": ["The parameters are for atoms at rest. Velocities are for the γ ray of 73 keV. The splitting has the sign of eQVzz, for the ground level's tabulated quadrupole moment Q of +751 mb (Stone, IAEA, INDC(NDS)-0833, 2021).", "By Löwdin's projections in the DFT code, Ir's d orbitals hold 8.05 electrons, and dxy + dx²−y² − (dxz + dyz)/2 − dz² is +0.10, with z along the axis of Vzz. These counts move charge from anions to cations, so they compare only between sites with like neighbours, and to about 0.03 electron. A positive imbalance makes Vzz more positive, but uneven p orbitals, which aren't counted, often outweigh it.", "The isomer shift is against Ir metal, from the density at the nucleus by a straight line that is fitted to the measured shifts of 7 sites. So few sites make the known error itself unsure, and five of them are complex ions, which we calculated in salts of our own choice."]}, "run_times": {"this_property": ["r²SCAN single point with electric field gradients (10 atoms, 2,106 k-points): 2.6 min on 4 vCPUs (Intel Xeon).", "r²SCAN single point with electric field gradients on a coarser k-mesh as a check (10 atoms, 980 k-points): 28 s on 4 vCPUs (Intel Xeon).", "r²SCAN single point (10 atoms, 450 k-points): 23 s on 4 vCPUs (AMD EPYC).", "Together these used 14 vCPU-minutes."]}}